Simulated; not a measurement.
{"formula": "Sr4Nb2O9", "space_group": "P6_3/m", "property": "point defect", "of": {"defect": "interstitial Sr"}, "method": {"name": "r²SCAN supercell at one k-point, searched from several starting structures in PBEsol, corrected for its size, and set against HSE06's band edges", "program": "VASP 6.6.1, with our DFT code for the band edges and the permittivity, and pydefect 0.10.1 for the correction", "known_error": "This sort of defect wasn't checked systematically, but donors' levels deeper than 0.1 eV were 0.4 eV from measured ones on average, and anion vacancies' 0.6 eV; formation energies were 0.5 eV off for Schottky and Frenkel pairs, nearly all in halides, and a like calculation of neutral oxygen vacancies was 0.8 eV off."}, "notes": ["Charges from +2 to 0 were calculated, in a supercell of 90 atoms whose images lie 10.2 Å apart. There, at one mean-value k-point, away from Γ, VASP relaxed seven defect structures with PBEsol, and then, with r²SCAN, the best at each charge that the defect held. A relaxation stops, often at its first step in the second functional, once it is predicted to gain under 4 meV more in the first or 8 meV in the second, and that gain is counted. One that runs out of steps may have up to 50 meV left. The size correction (after Kumagai and Oba) uses a static permittivity of 16.5 to 19.6 by axis.", "Only its likeliest places were calculated, so a lower one may have been missed. Only the nearest neighbours are listed, so longer bonds may be left out. In such a compound of Nb, HSE06's gap may be too wide as well as too narrow, and the levels' depths err with it. The edges' error also passes into the formation energies of charged states, and of those with a shallow or localised carrier.", "The remaining notes are on the crystal's structure and ground state.", "In a wide-gap oxide of Ti, V, Nb, Ta, Mo or W, the gap in r²SCAN is typically 0 to 15% below the measured edge of absorption, by our tests."], "caution": "Some of these results are doubtful; see the notes after them.", "values": {"host_band_gap_eV": 5.42, "stable_charges": [2, 1, 0], "further_charges_may_be_stable": true, "transition_levels": [{"charges": "+2/+1", "above_valence_band_eV": 3.34, "below_conduction_band_eV": 2.08, "kind": "electron localised at the defect"}, {"charges": "+1/0", "above_valence_band_eV": null, "below_conduction_band_eV": null}], "formation_energy_with_fermi_level_at_valence_band_top_eV": {"+2": -5.76, "+1": -2.42, "0": 1.57}, "formation_energy_with_fermi_level_in_mid_gap_eV": -0.34, "growth_for_these_energies": {"favours_the_defect": "most", "chemical_potentials_from_elements_at_0_K_eV": {"Sr": -1.28}, "in_equilibrium_with": ["elemental Nb", "solid Sr₆Nb₂O₁₁ from Alexandria"]}, "opposite_growth": {"chemical_potentials_from_elements_at_0_K_eV": {"Sr": -5.0}, "in_equilibrium_with": ["O₂ gas at 1000 K and 1 bar", "solid Sr₅Nb₄O₁₅ from the Materials Project"], "adds_to_formation_energy_eV": 3.72}, "unpaired_electrons": {"+2": 0, "+1": 1, "0": 0}, "capture_of_a_carrier": {"charge_before": 1, "captures": "hole", "zero_phonon_line_eV": 3.34, "relaxation_energy_eV": 1.04, "mean_phonon_energy_meV": 66, "huang_rhys_factor": 15.8, "classical_barrier_to_nonradiative_capture_eV": 1.26, "emission_peak_if_radiative_eV": 2.29, "emission_width_at_300_K_eV": 0.67}}, "structure": {"cell": {"a": 5.883, "c": 15.692}, "sites": [["Sr", "2a", 0, 0, 0.25], ["Sr", "2b", 0, 0, 0], ["Sr", "4f", "1/3", "2/3", 0.1389], ["Nb", "4f", "1/3", "2/3", 0.6542], ["O", "6h", 0.448, 0.0374, 0.25], ["O", "12i", 0.0826, 0.3501, 0.6032]], "relaxed_in": "r²SCAN", "starting_structure": "a calculated one from the Materials Project"}, "ground_state": {"method": "r²SCAN", "program": "our DFT code", "energy_above_hull_meV_per_atom": 0, "magnetic_order": "none"}, "notes_on_the_results": {"notes": ["Aligned by the mean electrostatic potential, HSE06's valence-band top lies 0.75 eV below r²SCAN's, and its conduction-band bottom 0.36 eV above r²SCAN's, whose gap is 4.30 eV with the supercell's settings. Unless it is said below, a deep level stays put while those edges move, so its depth changes by that edge's shift.", "At the level (+2/+1) the electron is localised on a pair of Nb that were 2.91 Å apart. Its energy is taken from the orbital that it fills, in the distorted cell with that orbital empty, since r²SCAN would spread it out, and moves with the conduction-band bottom from r²SCAN to HSE06. The level (+1/0) isn't settled, since if the localised electron comes out too deep, it comes out too near the conduction band. The crossing (+2/0) doesn't depend on that, and lies 3.66 eV above the valence-band top.", "At a charge of +2, it has 6 O at 2.47 to 2.55 Å, 1 Sr at 2.91 Å and 1 Nb at 3.00 Å, and 2 Sr atoms have moved 1.0 to 1.1 Å away from it. At a charge of 0, it has 6 O at 2.46 to 2.58 Å and 1 Nb at 2.92 Å, and one Sr atom has moved 1.5 Å away from it. At a charge of +1 the defect has the localised electron. It is shared by two Nb, which close from 2.91 to 2.76 Å and hold 45% and 23% of its orbital.", "From its element at 0 K, whatever else that would form, it costs 1.28 eV less.", "At a charge of +1 the defect can capture a hole from the valence-band top, which frees 3.34 eV. The atoms then move, by 2.6 amu^½ Å in mass-weighted distance, and give 1.04 eV to phonons, so the emission peaks at 2.29 eV. Of that relaxation, 0.31 eV is the correction for the cell's size, mostly for the ions' polarisation beyond it. The motion and its forces are only those within the cell. By the forces that set off that motion, the phonons' mean energy is 66 meV, and so the Huang–Rhys factor is 16. That makes the band 0.62 eV wide at half its height in the cold, and 0.67 eV at 300 K. The two states' parabolas cross 1.3 eV up, which is the classical barrier to capture without light. Any error in HSE06's gap passes into these energies. Stiff modes rule the phonons' mean energy, so the Huang–Rhys factor is a lower bound. The hole is taken from its band's edge, though by this method it first traps itself in this crystal, by 0.88 eV, which would lower the zero-phonon line by as much. In our tests in GaN, this method's emission peaks were 0.15 to 0.9 eV too low.", "No run was made at a negative charge, since the search stops where PBEsol shows no level of the defect's own for more electrons, so such a state isn't ruled out.", "By this method an electron also traps itself in the perfect crystal, by 0.85 eV, so no more than the rest of its depth binds it to the defect.", "These numbers aren't settled, and are only for information. Counted from the valence-band top, the runs put the level (+1/0) at 3.99 eV.", "O₂ is taken as no richer than at 1000 K and 1 bar, and all else is at 0 K. With the Fermi level less than 2.88 eV above the valence-band top its energy is below zero, so it would form until it had pushed the Fermi level back.", "The remaining notes are on the crystal's structure and ground state.", "The crystal's relaxation began in space group P-1 with 30 atoms in the primitive cell, and ended within 0.03 Å of the higher symmetry of space group P6_3/m."]}, "run_times": {"this_property": ["Our DFT code, r²SCAN single point, 2 runs (30 atoms): 16 s (24 k-points) and 48 s (112 k-points) on 16 vCPUs (Intel Xeon).", "Our DFT code, HSE06 single point with band energies (30 atoms, 16 k-points, bands at 1 k-point): 4.0 min on 16 vCPUs (Intel Xeon).", "Our DFT code, r²SCAN single point with band energies (30 atoms, 50 k-points, bands at 4 k-points): 13 s on 16 vCPUs (Intel Xeon).", "Our DFT code, r²SCAN DFPT Γ-point phonons, permittivity and Born charges with their ground state (30 atoms, 24 k-points, 32-point k-mesh for the field's response in a reduced basis): 37 min on 16 vCPUs (Intel Xeon).", "pydefect, finite-size charge corrections, 13 runs: 2 to 6 s each on 4 vCPUs (AMD EPYC), summing to 41 s.", "Its runs, timed or not, include those on the perfect crystal, and any on an element, but not those behind its hull of competing phases."]}}